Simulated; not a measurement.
{"formula": "Cs3MoF8", "space_group": "I-42m", "property": "magnetic ground state among collinear orders", "method": {"name": "r²SCAN+U (U = 2.7 eV on Mo)", "program": "dft", "known_error": "On oxides and halides with a U in our tests, it told rightly whether a magnet has a net moment or is an antiferromagnet in 158 of 184, missed measured ordered moments by 0.3 μB on average, and gave an order to 10 of 11 that really have none. Its competing phases and elements may have used any of our builds. Put on one zero, their energies agreed within 0.13 meV per atom in nine of ten, but about one magnetic run in fifty ended in another state."}, "notes": ["The moments are spins alone, and a site's is that within a sphere whose radius is about 0.4 of its atom's shortest bond. That holds only a third to three quarters of a 4d or 5d ion's spin.", "The gap in r²SCAN+U may be too narrow, but a U on Mo or W can also open a gap in a crystal that is really a metal.", "A U can give moments to a compound with one d electron that really has none, as it does the metal SrVO₃, and VO₂, whose ions really pair."], "caution": "Some of these results are doubtful; see the notes after them.", "values": {"magnetic_order": "ferromagnetic", "kind_of_order_is_decided_in_this_method": false, "net_moment_μB_per_formula_unit": 1.0, "magnetisation_T": 0.051, "site_moments_μB": {"Mo": 0.61}}, "structure": {"cell": {"a": 7.113, "c": 9.076}, "sites": [["Cs", "2a", 0, 0, 0], ["Cs", "4d", 0, 0.5, 0.25], ["Mo", "2b", 0, 0, 0.5], ["F", "8i", 0.1159, 0.1159, 0.3223], ["F", "8i", 0.1919, 0.1919, 0.5654]], "relaxed_in": "r²SCAN+U (U = 2.7 eV on Mo)", "starting_structure": "a calculated one from the Alexandria database"}, "ground_state": {"method": "r²SCAN+U", "program": "dft", "energy_above_hull_meV_per_atom": 10}, "notes_on_the_results": {"notes": ["The lowest orders that were compared lie within 1 meV per magnetic atom of each other, so in this method the crystal would order only below about 10 K, if at all, unless other pairs of spins couple more strongly.", "The crystal lies 10 meV per atom above another structure of this formula, one built by analogy with a form of K₃TaF₈, in space group Cmc2_1.", "The magnetic order is undecided, since the lowest states are too close to rank with confidence. One of them has opposed spins and no net moment, and the values are for another.", "This is the lowest state found from five collinear starts. With the full k-points, and relaxed only where that promised a gain, the best other state, in which the share of Mo–Mo pairs that are opposed is all at 6.77 Å and none at 7.11 Å, lies within 0.1 meV per Mo of it. The gap depends on the order: in r²SCAN+U and on the same k-points, another state, with opposed spins and no net moment, has a gap that is 0.13 eV wider.", "The electrons with a U may settle in several states, and this is the lowest that a search found in this cell."]}}